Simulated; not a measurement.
{"formula": "PtHg", "space_group": "P4/mmm", "property": "relaxed structure and ground state", "method": {"name": "optB86b-vdW", "program": "VASP 6.6.1", "in_general": "The crystal is relaxed with density functional theory in VASP, a plane-wave PAW code, using optB86b-vdW, a nonlocal van der Waals functional, with spin. DFT starts from a learned potential's guess (PET-MAD or PET-OMat) where that lies near the starting structure, and from the starting structure too where the guess goes far. A few collinear magnetic orders are tried wherever a moment survives, and the relaxation keeps the starting symmetry unless such an order lowers it. All this is at 0 K, for perfectly ordered crystals, without zero-point energy, spin–orbit coupling or a Hubbard U. VASP gives the energies, forces and stresses, and our own optimiser moves the atoms and the cell, with the stress corrected for the finite cutoff."}, "values": {"volume_Å3_per_atom": 17.64, "density_g_per_cm3": 18.63, "formation_energy_eV_per_atom": 0.01, "band_gap_eV": 0.0, "magnetic_order": "none"}, "structure": {"cell": {"a": 2.997, "c": 3.926}, "sites": [["Pt", "1a", 0, 0, 0], ["Hg", "1d", 0.5, 0.5, 0.5]], "relaxed_in": "optB86b-vdW", "starting_structure": "a measured one from the Crystallography Open Database", "before_relaxation": {"space_group": "P4/mmm", "cell": {"a": 2.971, "c": 3.825}, "sites": [["Pt", "1a", 0, 0, 0], ["Hg", "1d", 0.5, 0.5, 0.5]]}}, "measured": ["Measured at an unlisted temperature: a = 2.971 Å and c = 3.825 Å (Monatshefte für Chemie 84, 692, 1953; COD 1523215). The relaxed volume is 4.4% larger."], "notes_on_the_results": {"notes": ["Relaxed PtHg: space group P4/mmm, 2 atoms in the primitive cell, 17.64 Å³ per atom, 18.63 g/cm³", "Neighbours: Pt has 8 Hg at 2.89 Å and 4 Pt at 3.00 Å [cuboctahedron]. Hg has 8 Pt at 2.89 Å and 4 Hg at 3.00 Å [cuboctahedron].", "Formation energy: 0.010 eV per atom, from fcc Pt (space group Fm-3m) and β-Hg (space group I4/mmm; optB86b-vdW puts this form 20 meV per atom lower than α-Hg).", "Magnetism: no moments. No lower state came from starting with parallel spins.", "Band gap (optB86b-vdW): none, so it is a metal. The density of states at the Fermi level, averaged over about 0.1 eV, is 0.27 per eV per atom."]}, "run_times": {"this_calculation": ["VASP, optB86b-vdW single point, 3 runs (2 atoms, light settings): from 10 s (150 k-points, spin-polarised) to 19 s (1,134 k-points, spin-polarised) on 16 vCPUs (AMD EPYC), summing to 47 s.", "The learned potential PET-OMat, finite-difference Hessian to precondition DFT's relaxation, 2 runs (2 atoms): 9 to 10 s each on 4 vCPUs (Intel Xeon).", "VASP, optB86b-vdW relaxation, 2 runs (2 atoms, 3 steps): 43 s (1,372 k-points) and 2.1 min (2,916 k-points) on 16 vCPUs (AMD EPYC).", "VASP, optB86b-vdW single point with band energies (2 atoms, 1,134 k-points, bands at 288 k-points): 38 s on 16 vCPUs (AMD EPYC).", "Together these used 70 vCPU-minutes."]}}